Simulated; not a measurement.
{"formula": "Y4Sn2N", "space_group": "I4/mmm", "property": "magnetic moments under pressure", "method": {"name": "r²SCAN, from cells of slightly less and more volume with the shape and atoms relaxed, at 0 K", "program": "dft", "known_error": "In our tests of r²SCAN on three strongly magnetic metals, the net moment's fall with pressure was within 12% of the measured one in two of them, but three times too small in YFe₂, and in 29 crystals whose d ln m/d ln V was 1 or more, another meta-GGA found no magnetic order in half, and typically differed by a factor of two in the rest."}, "notes": ["The values leave out spin–orbit coupling."], "caution": "The crystal's structure or ground state is in some doubt; see the notes after the results.", "structure": {"cell": {"a": 4.681, "c": 16.052}, "sites": [["Y", "4c", 0, 0.5, 0], ["Y", "4e", 0, 0, 0.1617], ["Sn", "4e", 0, 0, 0.3582], ["N", "2a", 0, 0, 0]], "relaxed_in": "r²SCAN", "starting_structure": "a calculated one from the Alexandria database"}, "values": {"log_moment_slope_with_log_volume": 0.14, "hydrostatic_bulk_modulus_GPa": 78.2}, "ground_state": {"method": "r²SCAN", "program": "dft", "energy_above_hull_meV_per_atom": 40, "magnetic_order": "ferromagnetic", "kind_of_order_is_decided_in_this_method": false}, "notes_on_the_results": {"notes": ["With 2% less and more volume (steps of 0.02 in ln V), and the shape and atoms relaxed, in the same magnetic order, the pressure changes by +1.63 and −1.49 GPa, which is a bulk modulus of 78.2 GPa. Each 1% of volume changes a by 0.34% and c by 0.32%.", "The integral of the spin density's size, which is 0.10 μB per atom, changes by −0.43% when squeezed and by +0.13% when stretched, so d ln m/d ln V is 0.14. The net moment changes by +0.002 and −0.005 μB per formula unit.", "The remaining notes are on the crystal's structure and ground state.", "The magnetic order is undecided, since the lowest states are too close to rank with confidence. DFT often gives a metal weak moments that the real one lacks, so this one's may not be real."]}, "run_times": {"this_property": ["r²SCAN relaxation in a fixed cell, 5 runs (7 atoms, 512 k-points, spin-polarised): from 17 s (2 steps) to 25 s (4 steps) on 16 vCPUs (AMD EPYC), summing to 1.7 min."]}}